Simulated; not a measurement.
{"formula": "SrMgGe2", "space_group": "Pnma", "property": "optical response and colour of a metal", "method": {"name": "r²SCAN", "program": "dft", "known_error": "In our tests on 21 metals, its reflectance near 633 nm missed the measured one by 4 percentage points in the median, but by 19 to 28 in copper, TiN and AuAl₂, and in an earlier test by 38 in VN."}, "notes": ["The spectrum is that of independent particles, without local fields or spin–orbit coupling. The free electrons' damping isn't calculated, but taken as 0.1 eV. The transitions between bands are smeared by 0.1 eV, and their lifetimes, which would smooth peaks and dips, are left out.", "A reflectance is a flat surface's at normal incidence, and the colour is that of its mirror reflection in daylight. They and ε are means over polarisations. The film is free-standing and has that mean ε, and the sunlight is AM1.5G. The sphere is far smaller than the wavelength, and a value for a range is a mean over photon energy. The dip is the lowest clear local minimum from 390 to 750 nm, and its place is only rough.", "The lowest plasmon is taken as the first energy at which ε₁ rises through zero with an ε₂ under 2, or under 5 if that zero is sharp. The strongest peak of energy loss can lie far higher. Over 8 eV ε₁ often grazes zero, so the plasmon can be many eV wide, and another zero could have counted. Its energy hasn't been tested against measurement."], "structure": {"cell": {"a": 8.241, "b": 4.109, "c": 11.334}, "sites": [["Sr", "4c", 0.1254, 0.25, 0.1306], ["Mg", "4c", 0.0078, 0.25, 0.6198], ["Ge", "4c", 0.1745, 0.25, 0.8252], ["Ge", "4c", 0.2126, 0.25, 0.432]], "relaxed_in": "r²SCAN", "starting_structure": "a calculated one from the Alexandria database"}, "values": {"unscreened_plasma_energy_of_free_electrons_eV": 2.34, "least_unscreened_plasma_energy_over_polarisations_eV": 1.59, "polarisation_of_plasmon_and_onset": "along b", "lowest_plasmon_eV": 13.22, "interband_onset_eV": null, "reflectance_percent": {"450 nm": 50, "550 nm": 42, "633 nm": 42, "650 nm": 43}, "permittivity_at_633_nm": {"ε1": 8.0, "ε2": 13}, "dip_in_reflectance": {"wavelength_nm": 580, "reflectance_percent": 40}, "interband_ε2": {"0.5 eV": 28, "0.75 eV": 23, "1 eV": 22, "1.25 eV": 15, "1.5 eV": 12, "2 eV": 13, "3 eV": 19, "5 eV": 6.9}, "colour_CIELAB": {"L*": 71, "a*": 1, "b*": -8, "C*": 8}, "sunlight_absorbed_by_an_opaque_piece_percent": 54, "daylight_through_a_10_nm_film_percent": 30, "width_of_hyperbolic_range_eV": 0.0, "absorption_of_a_small_sphere_in_water_um2_per_um3": {"400 to 700 nm": 11, "700 to 1350 nm": 5.8}, "mean_interband_ε2_from_800_to_2500_nm": 20}, "ground_state": {"method": "r²SCAN", "program": "dft", "energy_above_hull_meV_per_atom": 43, "magnetic_order": "none"}, "notes_on_the_results": {"notes": ["The free electrons' plasma energy is 2.34 eV (1.8 along a, 3.2 along b and 1.6 along c). The plasmon is given for light polarised along b, where the crystal conducts best. That polarisation's ε₁ first rises through zero at 0.55 eV, but with an ε₂ of 40 that is too damped to count as a plasmon. The lowest zero that is sharp, or has little loss, is the plasmon at 13.22 eV.", "Up to 8 eV, the mean ε₂ of the transitions between bands has a local peak of 20 at 2.7 eV. For light polarised along b, the ε₂ of the transitions between bands is already over 1 at 0.3 eV, the lowest energy that is looked at, so no onset is given. A clear window, in which it stays under 1 just above the plasmon, is looked for only where the plasmon lies under 5 eV.", "The absorption of a small sphere of it in water has no strong, clear peak between 0.5 and 5 eV, but rises to 77 μm² per μm³ by 5 eV. The sphere's plasmon needs ε₁ near −3.5 and a small ε₂.", "From 3.06 eV to 3.54 eV, ε₁ is negative for one polarisation and positive for another, and that is the widest of several such stretches. But to count as hyperbolic it has to be larger in size than ε₂ in both, and no such range is 0.05 eV wide. Within that stretch it comes nearest at 3.24 eV, where ε is 0.09 + 16i along a, −2.2 + 23i along b and 1.6 + 17i along c."]}, "run_times": {"this_property": ["r²SCAN single point with independent-particle optics (16 atoms, 162 k-points, 224 bands, k·p interpolation between the k-points): 99 s on 16 vCPUs (AMD EPYC)."]}}